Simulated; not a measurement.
{"material": "amorphous HfO₂ on GaN", "family": "amorphous insulators on GaN and silicon carbide", "design": {"channel": "GaN", "host": "Hf", "guest": null, "share": 0.5, "nitrogen": 0}, "what": "one cell of amorphous HfO₂", "formula": "Hf33O66", "method": "Quenched from the melt with the learned potential PET-MAD, which also gave the vibrations, and relaxed with its cell in r²SCAN (our DFT code). The gap with vibrations is from one snapshot, so its difference from the gap at rest is noisy. A gap is at Γ. It passes over one filled level for every 20 anions, and up to as many empty ones that are spread over fewer than ten atoms. The optical permittivity is from r²SCAN in VASP.", "check_against_measurements": {"summary": "Barriers for holes were compared with 18 photoemission values from three groups, mostly of simple oxides on GaN. A change of insulator within one group's values was 0.63 eV off, against 1.03 eV for predicting no change, but among the metal oxides alone it was hardly better than predicting no change. Barriers for electrons failed the same check (1.6 eV off, no better than no change), and oxynitrides, the interface's own dipole and the other properties are unchecked.", "properties": {"barrier for holes": {"bar": "missed, with an error in a change of 0.63 eV, where 0.5 was allowed and predicting no change gives 1.03", "least_change_taken_as_resolved": "0.65 eV"}}, "failed": {"barrier for electrons": "an error in a change of 1.63 eV, against a bar of 0.50 and 1.60 for predicting no change"}}, "caveats": ["The hybrid's gaps of these glasses can miss those of real films by about 2 eV either way. Silica's is 9.9 eV against a measured 8.9 (Afanas'ev and Stesmans, 2000), and MgO's barriers on GaN are 2.3 eV for holes and 0.1 for electrons, against a measured 1.2 and 2.8 (Supardan and colleagues, 2019)."], "caution": "Some of these results are doubtful; see the notes after them.", "quench_ps": 14.1, "partly_crystallised": false, "density_g_cm3": 9.105, "optical_permittivity_zz": 4.178, "gap_ev": {"r2scan": 4.652, "hse06": 5.762, "dielectric_dependent_pbe0": 6.424, "dielectric_dependent_pbe0_with_vibrations": 6.24}, "cations": {"Hf": {"anions_around": 6.545, "median_bond_angstrom": 2.118}}, "largest_force_left_ev_angstrom": 0.024, "structure_from_learned_potential": {"lattice_angstrom": [[10.828, 0.0, 0.0], [0.0, 10.828, 0.0], [0.0, 0.0, 10.828]], "sites_fractional": [["O", 0.6242, 0.5365, 0.0372], ["O", 0.5955, 0.7052, 0.6155], ["O", 0.1421, 0.4142, 0.204], ["Hf", 0.3397, 0.267, 0.9927], ["Hf", 0.6638, 0.8187, 0.0107], ["O", 0.3667, 0.3234, 0.1712], ["Hf", 0.7566, 0.2923, 0.3077], ["Hf", 0.8492, 0.8363, 0.7827], ["O", 0.8559, 0.2447, 0.6265], ["O", 0.934, 0.0596, 0.4447], ["Hf", 0.2965, 0.863, 0.481], ["O", 0.0304, 0.6409, 0.192], ["O", 0.6677, 0.2462, 0.4663], ["Hf", 0.8345, 0.957, 0.305], ["O", 0.1081, 0.3846, 0.4697], ["O", 0.028, 0.4869, 0.7126], ["O", 0.5742, 0.9833, 0.0037], ["Hf", 0.1468, 0.5528, 0.5576], ["O", 0.7482, 0.155, 0.956], ["O", 0.1766, 0.9865, 0.824], ["Hf", 0.2814, 0.0716, 0.701], ["Hf", 0.5021, 0.8255, 0.7228], ["O", 0.297, 0.1001, 0.0994], ["O", 0.169, 0.1231, 0.3095], ["O", 0.7997, 0.1282, 0.23], ["O", 0.9383, 0.2883, 0.3544], ["O", 0.6518, 0.0761, 0.6447], ["O", 0.5127, 0.7411, 0.9018], ["Hf", 0.1943, 0.8081, 0.8574], ["O", 0.3313, 0.2957, 0.402], ["Hf", 0.0072, 0.4634, 0.3234], ["O", 0.8901, 0.8008, 0.3959], ["Hf", 0.8927, 0.5507, 0.8251], ["O", 0.5461, 0.1552, 0.2794], ["Hf", 0.9479, 0.7551, 0.0486], ["Hf", 0.4413, 0.606, 0.0065], ["Hf", 0.1285, 0.3373, 0.7825], ["O", 0.2508, 0.4569, 0.6884], ["O", 0.8602, 0.6661, 0.6896], ["Hf", 0.3567, 0.3452, 0.5847], ["O", 0.6723, 0.9547, 0.4148], ["O", 0.7957, 0.7003, 0.9115], ["Hf", 0.0789, 0.189, 0.4554], ["Hf", 0.3546, 0.1632, 0.2693], ["Hf", 0.6419, 0.1123, 0.1204], ["Hf", 0.5329, 0.5774, 0.4896], ["O", 0.6801, 0.3124, 0.1322], ["O", 0.721, 0.5087, 0.53], ["O", 0.9799, 0.8868, 0.2052], ["O", 0.1597, 0.2208, 0.6302], ["O", 0.5174, 0.2015, 0.988], ["O", 0.6835, 0.9258, 0.1876], ["O", 0.1929, 0.3882, 0.9576], ["O", 0.0331, 0.0956, 0.0718], ["O", 0.2952, 0.2291, 0.813], ["O", 0.2662, 0.6426, 0.9344], ["Hf", 0.6752, 0.5805, 0.2104], ["Hf", 0.7024, 0.3492, 0.6373], ["O", 0.6621, 0.6927, 0.3727], ["O", 0.428, 0.734, 0.4104], ["Hf", 0.5943, 0.0845, 0.8356], ["O", 0.4478, 0.4261, 0.9413], ["O", 0.3452, 0.5175, 0.4886], ["O", 0.143, 0.8382, 0.0403], ["O", 0.6681, 0.8964, 0.8131], ["O", 0.965, 0.5936, 0.4626], ["O", 0.9844, 0.2631, 0.8636], ["O", 0.5235, 0.5004, 0.311], ["O", 0.2043, 0.0126, 0.5395], ["O", 0.1702, 0.5797, 0.3617], ["O", 0.3185, 0.7913, 0.7114], ["O", 0.4184, 0.169, 0.5886], ["O", 0.7868, 0.7159, 0.1406], ["O", 0.4589, 0.9289, 0.5672], ["O", 0.4374, 0.0044, 0.7932], ["O", 0.8127, 0.8701, 0.6038], ["O", 0.019, 0.7651, 0.8421], ["Hf", 0.7984, 0.6916, 0.5198], ["Hf", 0.8309, 0.0632, 0.6023], ["O", 0.4164, 0.982, 0.3482], ["O", 0.7524, 0.4355, 0.8169], ["O", 0.6044, 0.2669, 0.7817], ["O", 0.1549, 0.7417, 0.526], ["Hf", 0.6282, 0.3618, 0.9518], ["O", 0.5382, 0.7334, 0.1488], ["Hf", 0.5474, 0.0823, 0.4826], ["Hf", 0.5465, 0.8379, 0.312], ["Hf", 0.9251, 0.1062, 0.9297], ["Hf", 0.1458, 0.9865, 0.1565], ["O", 0.8535, 0.9119, 0.9779], ["O", 0.198, 0.8671, 0.3137], ["O", 0.9915, 0.5693, 0.9813], ["O", 0.8153, 0.4734, 0.2709], ["Hf", 0.3204, 0.4657, 0.3013], ["O", 0.3246, 0.5782, 0.1513], ["O", 0.521, 0.4192, 0.6044], ["Hf", 0.1569, 0.5375, 0.0622], ["Hf", 0.062, 0.7451, 0.3474], ["O", 0.9135, 0.0194, 0.7613]]}, "structure_after_r2scan": {"lattice_angstrom": [[10.699, 0.04, 0.137], [0.04, 10.785, 0.015], [0.137, 0.015, 10.981]], "sites_fractional": [["O", 0.6263, 0.5347, 0.0383], ["O", 0.5948, 0.7139, 0.6075], ["O", 0.1396, 0.4128, 0.2076], ["Hf", 0.3394, 0.2644, 0.9933], ["Hf", 0.6641, 0.8174, 0.0107], ["O", 0.3662, 0.3212, 0.1706], ["Hf", 0.754, 0.2902, 0.3084], ["Hf", 0.853, 0.8374, 0.7803], ["O", 0.8541, 0.2471, 0.626], ["O", 0.934, 0.0586, 0.4453], ["Hf", 0.2897, 0.8697, 0.4707], ["O", 0.0346, 0.6453, 0.1888], ["O", 0.6677, 0.2405, 0.4695], ["Hf", 0.8349, 0.9591, 0.3086], ["O", 0.1089, 0.3843, 0.4726], ["O", 0.0283, 0.4891, 0.7129], ["O", 0.5776, 0.9838, 0.006], ["Hf", 0.1439, 0.5553, 0.5575], ["O", 0.7512, 0.1581, 0.9558], ["O", 0.1745, 0.9778, 0.8072], ["Hf", 0.2867, 0.0704, 0.6941], ["Hf", 0.5, 0.8253, 0.7264], ["O", 0.3026, 0.0961, 0.1003], ["O", 0.166, 0.1239, 0.305], ["O", 0.8037, 0.129, 0.2298], ["O", 0.9353, 0.2869, 0.3617], ["O", 0.6473, 0.0666, 0.6442], ["O", 0.5155, 0.7412, 0.9041], ["Hf", 0.1962, 0.8036, 0.8575], ["O", 0.3295, 0.2904, 0.4004], ["Hf", 0.0042, 0.4597, 0.3299], ["O", 0.8877, 0.7999, 0.3937], ["Hf", 0.8937, 0.5535, 0.8265], ["O", 0.5501, 0.158, 0.2797], ["Hf", 0.9491, 0.7563, 0.047], ["Hf", 0.4421, 0.6044, 0.0073], ["Hf", 0.1339, 0.3389, 0.7857], ["O", 0.2522, 0.4604, 0.688], ["O", 0.853, 0.6657, 0.6908], ["Hf", 0.3512, 0.3475, 0.5781], ["O", 0.667, 0.9491, 0.4171], ["O", 0.7978, 0.7034, 0.9128], ["Hf", 0.0842, 0.1855, 0.4584], ["Hf", 0.3557, 0.162, 0.2667], ["Hf", 0.6469, 0.1128, 0.1203], ["Hf", 0.5309, 0.5789, 0.4885], ["O", 0.6831, 0.3133, 0.1321], ["O", 0.719, 0.5113, 0.5299], ["O", 0.9782, 0.8914, 0.2038], ["O", 0.1712, 0.2272, 0.6316], ["O", 0.5198, 0.2009, 0.9904], ["O", 0.6862, 0.9267, 0.1891], ["O", 0.1911, 0.3849, 0.9602], ["O", 0.0386, 0.1007, 0.0623], ["O", 0.2902, 0.2177, 0.8221], ["O", 0.2651, 0.6391, 0.9426], ["Hf", 0.6762, 0.578, 0.2086], ["Hf", 0.7003, 0.3541, 0.6405], ["O", 0.6622, 0.6909, 0.3692], ["O", 0.4271, 0.7403, 0.4148], ["Hf", 0.5944, 0.0823, 0.8383], ["O", 0.4491, 0.4244, 0.9429], ["O", 0.3418, 0.5182, 0.4841], ["O", 0.1421, 0.8435, 0.0353], ["O", 0.6709, 0.8958, 0.8147], ["O", 0.9634, 0.5947, 0.4644], ["O", 0.9824, 0.2662, 0.8584], ["O", 0.5242, 0.4988, 0.3133], ["O", 0.1952, 0.0237, 0.5321], ["O", 0.1678, 0.5789, 0.3612], ["O", 0.3268, 0.7657, 0.7249], ["O", 0.4243, 0.1769, 0.5947], ["O", 0.7875, 0.7144, 0.1386], ["O", 0.43, 0.9397, 0.581], ["O", 0.4372, 0.0014, 0.8002], ["O", 0.819, 0.8721, 0.6033], ["O", 0.0218, 0.7562, 0.8377], ["Hf", 0.7946, 0.6958, 0.5225], ["Hf", 0.8301, 0.0655, 0.6031], ["O", 0.4185, 0.9843, 0.352], ["O", 0.7503, 0.4396, 0.815], ["O", 0.6066, 0.2647, 0.7829], ["O", 0.1545, 0.7455, 0.5223], ["Hf", 0.6319, 0.3598, 0.9527], ["O", 0.538, 0.7329, 0.1488], ["Hf", 0.5459, 0.0837, 0.4854], ["Hf", 0.5493, 0.837, 0.3095], ["Hf", 0.9283, 0.1065, 0.9245], ["Hf", 0.1445, 0.9903, 0.1521], ["O", 0.859, 0.9143, 0.9743], ["O", 0.1981, 0.8678, 0.307], ["O", 0.9902, 0.568, 0.9828], ["O", 0.8157, 0.4712, 0.2713], ["Hf", 0.3194, 0.4634, 0.2998], ["O", 0.3258, 0.5743, 0.1528], ["O", 0.518, 0.4211, 0.602], ["Hf", 0.1544, 0.5346, 0.0653], ["Hf", 0.0615, 0.7436, 0.3436], ["O", 0.914, 0.0225, 0.7578]]}, "notes_on_the_results": {"known_limit": "Against 12 measured cases on GaN and SiC, ten of this method's conduction edges were within about 0.8 eV, as often high as low. MgO's was about 3 eV too low, and that of an oxide of Al and Ti 1.5 eV too high. So a change in the barrier for electrons between insulators was no better than predicting none. "}, "run_times": ["r²SCAN and HSE06 on the channel's crystal in our DFT code (4 atoms): 11 s on 16 vCPUs (Intel Xeon).", "melt, quench and vibrations of the glass with PET-MAD, 6 runs (99 atoms): 858 to 1,550 s each on 4 vCPUs (AMD EPYC, Intel Xeon).", "r²SCAN relaxation of the glass in our DFT code, 6 runs (99 atoms): 121 to 575 s each on 16 vCPUs (AMD EPYC, Intel Xeon).", "levels of the glass in our DFT code, once with HSE06 and twice with dielectric-dependent PBE0, 6 runs (99 atoms): 457 to 883 s each on 16 vCPUs (AMD EPYC, Intel Xeon).", "melt and quench of the insulator on the channel with PET-MAD, 10 runs (282 atoms): 801 to 1,648 s each on 16 vCPUs (AMD EPYC, Intel Xeon).", "r²SCAN relaxation of the stack in our DFT code, 10 runs (372 atoms): 366 to 898 s each on 16 vCPUs (AMD EPYC, Intel Xeon)."]}